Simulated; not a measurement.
{"film": "amorphous Ga–Zn oxide (Ga:Zn = 1:2)", "defect": "an oxygen vacancy", "method": "Plane-wave PAW DFT in VASP 6.6.1, with the potentials In_d, Ga_d_GW, Zn, O and H, at 450 eV, in a periodic amorphous cell of about 72 metal atoms, made self-consistent at the one k-point (¼, ¼, ¼). Each run begins with a rough one in PBEsol, which in a charged cell gives a BRMIX warning, as it starts from neutral atoms. Every run is a single point at a structure that r²SCAN relaxed in our DFT code, in a cell that a learned potential had quenched. A defect's structure is a minimum from a search about one site. It needn't be the lowest there, nor its charge the stable one. The cell has one defect for about 100 O, and a uniform background cancels any charge. Its O are matched to the perfect film's by the least movement, which also names any vacant site, and a distance from the defect is from the nearest of that site and its H. The O K edge is the absorption of X-rays by one O's 1s electron, in the dipole approximation, as the mean of three polarisations. The cell is made self-consistent, without spin, with a whole 1s electron or half of one taken from that O and from the cell, in the meta-GGA r²SCAN or LAK. With that density held, the empty levels are found at four special k-points. A line's energy is its level, plus the cost in total energy of the whole hole in the same functional, plus one constant for each method, which puts crystalline ZnO's highest peak at 537.6 eV, the median of seven published spectra, which span 1.1 eV. Lines are Gaussians, 1 eV wide at half height, and there are no vibrations or excitations of a second electron. Everything is for 528 to 548 eV. The edge is where the cross-section first reaches 0.25 Mb, the mean energy is weighted by it, and a peak is a maximum that stands out by 3% of the highest. An initial-state shift is the depth of r²SCAN's 1s level with no hole, less the mean in the perfect cell. For that, the levels of the half of the atoms that lie furthest from the defect are aligned with the perfect cell's. The O is the hydroxyl's, or at a vacancy the one within 4 Å whose level the vacancy changes most, up or down. It's compared with the O at the same site of the perfect film. A film's spectrum would be the mean over all its O. In, Ga and Zn count as bonded to O within 2.65, 2.35 and 2.5 Å, and to H within 2.45, 2.2 and 2.25, and H to O within 1.3.", "film's_making": "The film is modelled by 7 cubic, periodic and stoichiometric cells of 156 atoms, with no surface and no hydrogen of their own. A learned potential cooled each from a melt, at 30 K/ps from 1,900 to 700 K, at no pressure. Most compositions were cooled more slowly, but those like this one then tend to crystallise. 1 more of this film's cells was dropped for beginning to crystallise. r²SCAN relaxed the cells to zero pressure, though a cube keeps a shear stress of about 1 GPa, and aged them: it put a vacancy (neutral, and +2) or a proton at each O, or a hydride beside each metal atom, relaxed, undid that and relaxed again, and kept any form that was over 0.04 eV lower with no O–O or metal–metal bond. A wider search can still find lower ones. A sputtered or ALD film isn't made so, and its structure may differ.", "known_errors": "At three sites in r²SCAN with a whole hole, a 3×3×3 mesh in place of the four k-points changed the cross-section by 1% on average, and moved the edge and peaks by at most 0.1 eV, though a faint peak can come or go. No larger cell was tried, and no second code has repeated a spectrum.", "lab_check": "Six measured peaks of crystalline β-Ga₂O₃, In₂O₃ and Mg(OH)₂ were compared with our nearest ones. On the scale that we had fixed beforehand, from the highest peaks of ZnO and MgO, r²SCAN's with a whole hole were 1.0 eV off on average, or 30% of the peaks' spacing, which misses our bar of 15%. That matched different peaks of MgO, so after seeing the spectra we set the scale here on ZnO alone. On it the miss is 0.5 eV (15%) with a whole hole in either functional, which is no fresh test. Half a hole does as well on the oxides, but gives no separate first peak in the hydroxide. The heights weren't checked, and we found no measured spectrum of a film like these or of a defect.", "series": "O K edges: oxygen vacancies in amorphous Ga–Zn oxide (Ga:Zn = 1:2)", "cell": {"name": "cell 1, site 154", "atoms_with_no_defect": "Ga24 Zn48 O84", "side_Å": 12.56, "film's_density_g/cm³": 5.14}, "charge": "0", "metals_about_the_vacant_site_in_the_perfect_film": "Ga2Zn", "atoms_within_4_Å_of_the_defect_or_described_below,_by_their_numbers_in_this_cell,_xyz_in_Å": "the vacant site: 0.00 0.00 0.00; Ga 14: 1.26 0.33 0.87; Ga 20: -1.29 0.47 0.81; O 146: 1.02 -1.92 0.95; O 81: -2.85 -0.08 -0.11; O 107: -1.47 -0.42 2.48; O 76: 1.72 2.30 0.55; Zn 50: -0.80 -2.20 1.76; O 142: -1.64 2.31 1.03; O 127: 1.57 0.00 2.73; O 89: 3.13 0.22 0.24; O 141: 2.19 -1.25 -2.04; Zn 54: 1.41 0.20 -3.07; Zn 34: 1.97 -2.74 -0.42; Ga 13: -2.85 -1.89 -0.60; Zn 31: 0.06 3.36 0.93; Zn 68: 2.85 1.85 -1.01; O 122: 1.53 2.08 -2.49; Zn 28: -2.19 2.91 -0.78; O 126: -1.88 -2.61 -1.95; Zn 35: 2.32 -1.93 2.39; O 119: -2.48 -2.85 0.93; Zn 69: -0.93 -1.76 -3.36; O 79: -1.88 2.27 -2.59", "about_this_form": ["The film doesn't go back once this defect is undone, so its changes include a lasting rearrangement."], "O": "atom 126", "is": "the most changed O within 4 Å", "neighbours_(and_how_many_O_each_metal_has)": "Ga at 1.81 Å (4 O), Zn at 1.91 Å (4 O), Zn at 1.93 Å (4 O)", "from_the_defect_Å": 3.76, "in_the_perfect_film": "Ga at 1.87 Å (4 O), Zn at 1.99 Å (4 O), Zn at 2.12 Å (4 O), Zn at 2.16 Å (4 O)", "moved_from_there_Å": 0.45, "initial-state_shift_in_r²SCAN_eV": 0.04, "of_which_the_change_from_the_perfect_film_eV": -1.0, "absorption_in_the_perfect_film": {"cross-section_in_Mb_at_every_0.5_eV_from_528_eV": {"r²SCAN, whole hole": "0.00 0.00 0.00 0.00 0.00 0.00 0.00 0.02 0.05 0.19 0.63 1.28 1.56 1.44 1.28 1.14 1.05 0.88 0.68 0.59 0.48 0.40 0.39 0.36 0.33 0.33 0.34 0.34 0.33 0.33 0.39 0.48 0.52 0.46 0.41 0.37 0.34 0.32 0.30 0.32 0.37", "r²SCAN, half a hole": "0.00 0.00 0.00 0.00 0.00 0.00 0.01 0.03 0.09 0.22 0.49 0.94 1.32 1.45 1.48 1.46 1.39 1.21 1.08 0.88 0.66 0.58 0.53 0.48 0.46 0.44 0.43 0.39 0.37 0.40 0.49 0.57 0.56 0.52 0.48 0.43 0.38 0.35 0.36 0.39 0.45", "LAK, whole hole": "0.00 0.00 0.00 0.00 0.00 0.00 0.01 0.02 0.06 0.26 0.80 1.41 1.53 1.36 1.19 1.07 0.96 0.79 0.64 0.56 0.45 0.39 0.38 0.34 0.33 0.33 0.33 0.31 0.30 0.32 0.38 0.46 0.50 0.46 0.40 0.37 0.35 0.32 0.29 0.31 0.36"}, "peaks_in_eV_(and_Mb)": {"r²SCAN, whole hole": "534.0 (1.56), 543.9 (0.52)", "r²SCAN, half a hole": "534.9 (1.48), 543.6 (0.58)", "LAK, whole hole": "533.8 (1.55), 543.9 (0.50)"}, "edge_eV": {"r²SCAN, whole hole": 532.6, "r²SCAN, half a hole": 532.58, "LAK, whole hole": 532.48}, "mean_energy_eV": {"r²SCAN, whole hole": 538.24, "r²SCAN, half a hole": 538.49, "LAK, whole hole": 538.15}}, "absorption_with_the_defect": {"cross-section_in_Mb_at_every_0.5_eV_from_528_eV": {"r²SCAN, whole hole": "0.00 0.00 0.00 0.00 0.00 0.00 0.01 0.04 0.12 0.29 0.56 0.87 0.98 1.01 1.18 1.31 1.21 0.91 0.65 0.57 0.57 0.55 0.45 0.39 0.39 0.42 0.43 0.44 0.43 0.42 0.43 0.44 0.42 0.40 0.38 0.38 0.38 0.38 0.40 0.43 0.42", "r²SCAN, half a hole": "0.00 0.00 0.00 0.00 0.00 0.00 0.02 0.07 0.16 0.27 0.44 0.61 0.68 0.84 1.15 1.41 1.44 1.24 1.00 0.87 0.80 0.70 0.59 0.53 0.55 0.55 0.55 0.54 0.50 0.50 0.51 0.50 0.49 0.47 0.45 0.44 0.43 0.46 0.49 0.48 0.44", "LAK, whole hole": "0.00 0.00 0.00 0.00 0.00 0.00 0.01 0.06 0.16 0.39 0.73 0.98 0.96 0.98 1.12 1.18 1.08 0.83 0.62 0.55 0.57 0.52 0.43 0.38 0.39 0.41 0.41 0.40 0.40 0.39 0.40 0.42 0.41 0.39 0.38 0.37 0.38 0.37 0.39 0.42 0.41"}, "peaks_in_eV_(and_Mb)": {"r²SCAN, whole hole": "535.5 (1.31), 543.4 (0.44)", "r²SCAN, half a hole": "535.8 (1.45), 547.1 (0.49)", "LAK, whole hole": "533.6 (1.00), 535.5 (1.18), 543.5 (0.42)"}, "edge_eV": {"r²SCAN, whole hole": 532.4, "r²SCAN, half a hole": 532.4, "LAK, whole hole": 532.23}, "mean_energy_eV": {"r²SCAN, whole hole": 538.69, "r²SCAN, half a hole": 539.04, "LAK, whole hole": 538.56}}, "change_from_the_perfect_film_eV": {"edge": {"r²SCAN, whole hole": -0.2, "r²SCAN, half a hole": -0.17, "LAK, whole hole": -0.25}, "mean energy": {"r²SCAN, whole hole": 0.45, "r²SCAN, half a hole": 0.55, "LAK, whole hole": 0.41}}, "run_times": ["r²SCAN ground state, with core levels and field gradients, in VASP, 2 runs (155 to 156 atoms): 458 to 547 s each on 16 vCPUs (AMD EPYC).", "r²SCAN single point with a core hole, and its absorption at that density, in VASP, 2 runs (155 to 156 atoms): 1,232 to 1,498 s each on 16 vCPUs (Intel Xeon).", "r²SCAN single point with half a core hole, and its absorption at that density, in VASP, 2 runs (155 to 156 atoms): 1,344 to 1,575 s each on 16 vCPUs (AMD EPYC, Intel Xeon).", "LAK single point with a core hole, and its absorption at that density, in VASP, 2 runs (155 to 156 atoms): 1,209 to 1,999 s each on 16 vCPUs (AMD EPYC).", "LAK ground state, with core levels and field gradients, in VASP, 2 runs (155 to 156 atoms): 690 to 1,001 s each on 16 vCPUs (AMD EPYC)."]}